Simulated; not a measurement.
{"material": "Zr4Al3", "structure_type": "space group P6/mmm", "space_group": "P6/mmm (191)", "method": "Plane-wave PAW DFT, on a perfect, fully ordered crystal. r²SCAN, PBEsol and RPBE each relaxed it at 0 K within its space group, and searched its primitive cell for a lower electronic or magnetic state. Each keeps its own lattice. The main method is r²SCAN, whose lattice and moments any further method takes, with no such search. Spin–orbit coupling is left out unless it's named. Each film or square line is a flawless single crystal at 295 K, with the bulk's bands, and with walls that are assumed to scatter every electron diffusely. Grain boundaries, liners, surface states and confinement are left out, so the narrowest widths only show that model's limit. It's solved in the relaxation-time approximation, in which each state takes the transport time of the nearest patch of the Fermi surface in the bulk's full Boltzmann solution for scattering by phonons. A mean is over 192 evenly spread orientations, as for long grains in series.", "lab_check": "This model passed its lab check on elemental metals' films. With diffuse faces the main method differed from 16 measured rises in resistivity of thin single-crystal films, of 6 elemental metals and nearly all from one laboratory, by 39% on average (12 too low), where our limit for passing is 50%, and gave about half of the one magnet's. It differed from 12 less certain values by a factor of 1.5 on average. An earlier study of this model missed a stricter limit on more films. Lines are unchecked. No compound has a firm check.", "conventional_cell_by_method": {"r²SCAN": {"a_A": 5.4431, "c_A": 5.382}, "PBEsol": {"a_A": 5.3974, "c_A": 5.3342}, "RPBE": {"a_A": 5.4832, "c_A": 5.4354}}, "primitive_cell_in_r²SCAN": {"vectors_A": [[5.4431, 0.0, 0.0], [-2.7215, 4.7138, 0.0], [0.0, 0.0, 5.382]], "fractional_sites": [["Zr", 0.0, 0.0, 0.2605], ["Zr", 0.0, 0.0, 0.7395], ["Zr", 0.3333, 0.6667, 0.5], ["Zr", 0.6667, 0.3333, 0.5], ["Al", 0.0, 0.5, 0.0], ["Al", 0.5, 0.0, 0.0], ["Al", 0.5, 0.5, 0.0]]}, "largest_difference_from_a_fuller_solution_on_the_Cartesian_axes_at_5_to_20_nm_percent": {"r²SCAN": 1.4, "PBEsol": 1.7, "RPBE": 1.6, "r²SCAN with spin–orbit coupling": 1.4}, "widths_nm": [2, 3, 4, 5, 7, 10, 15, 20, 30, 50], "mean_resistivity_uohm_cm": {"r²SCAN": {"bulk": 24.8, "film": [71.3, 56.9, 49.3, 44.6, 38.9, 34.6, 31.2, 29.4, 27.8, 26.5], "line": [122.0, 90.0, 73.7, 63.8, 52.5, 43.9, 37.2, 33.9, 30.7, 28.2]}, "PBEsol": {"bulk": 27.4, "film": [69.0, 56.0, 49.1, 44.8, 39.8, 35.9, 32.9, 31.4, 30.0, 28.9], "line": [113.0, 84.7, 70.3, 61.6, 51.5, 44.0, 38.1, 35.3, 32.5, 30.4]}, "RPBE": {"bulk": 28.3, "film": [75.3, 60.7, 52.9, 48.1, 42.4, 38.0, 34.6, 32.9, 31.3, 30.0], "line": [126.0, 93.6, 77.2, 67.3, 55.9, 47.3, 40.6, 37.3, 34.1, 31.7]}, "r²SCAN with spin–orbit coupling": {"bulk": 24.9, "film": [71.6, 57.2, 49.6, 44.8, 39.1, 34.8, 31.3, 29.6, 27.9, 26.6], "line": [123.0, 90.5, 74.1, 64.2, 52.7, 44.1, 37.4, 34.1, 30.8, 28.3]}}, "least_and_most_of_the_orientations_tried_in_r²SCAN_uohm_cm": {"film": {"5 nm": [18.0, 54.3], "10 nm": [16.5, 42.2], "20 nm": [15.6, 35.7]}, "line": {"5 nm": [20.8, 72.0], "10 nm": [18.0, 49.4], "20 nm": [16.4, 39.2]}}, "by_top_face_in_r²SCAN_uohm_cm": {"(0001), with the current along [11-20]": {"film": {"5 nm": 41.0, "10 nm": 35.6, "20 nm": 32.7}, "line": {"5 nm": 67.6, "10 nm": 48.4, "20 nm": 38.7}}, "(0001), with the current at right angles to [11-20]": {"film": {"5 nm": 41.0, "10 nm": 35.6, "20 nm": 32.7}, "line": {"5 nm": 63.1, "10 nm": 46.7, "20 nm": 38.1}}, "(10-10), with the current along [0001]": {"film": {"5 nm": 18.0, "10 nm": 16.5, "20 nm": 15.6}, "line": {"5 nm": 20.8, "10 nm": 18.0, "20 nm": 16.4}}, "(10-10), with the current at right angles to [0001]": {"film": {"5 nm": 54.3, "10 nm": 42.2, "20 nm": 35.7}, "line": {"5 nm": 67.6, "10 nm": 48.5, "20 nm": 38.7}}, "(11-20), with the current along [0001]": {"film": {"5 nm": 18.1, "10 nm": 16.5, "20 nm": 15.6}, "line": {"5 nm": 20.8, "10 nm": 18.0, "20 nm": 16.4}}, "(11-20), with the current at right angles to [0001]": {"film": {"5 nm": 50.7, "10 nm": 40.7, "20 nm": 35.2}, "line": {"5 nm": 63.2, "10 nm": 46.7, "20 nm": 38.1}}, "(10-11), with the current along [-12-10]": {"film": {"5 nm": 51.6, "10 nm": 40.6, "20 nm": 34.9}, "line": {"5 nm": 68.3, "10 nm": 49.0, "20 nm": 39.2}}, "(10-11), with the current at right angles to [-12-10]": {"film": {"5 nm": 48.9, "10 nm": 34.8, "20 nm": 27.6}, "line": {"5 nm": 61.6, "10 nm": 40.7, "20 nm": 30.4}}}, "mean_resistivity_of_a_10_nm_line": {"range_across_methods_as_percent_of_their_mean": 7.6, "over_copper's_in_the_same_functional": {"r²SCAN": 5.4, "PBEsol": 5.48, "RPBE": 5.45, "r²SCAN with spin–orbit coupling": 5.43}}, "mean_resistivity_of_a_5_nm_line": {"range_across_methods_as_percent_of_their_mean": 8.9, "over_copper's_in_the_same_functional": {"r²SCAN": 4.4, "PBEsol": 4.29, "RPBE": 4.36, "r²SCAN with spin–orbit coupling": 4.42}}, "run_times": ["r²SCAN relaxation of the crystal, with a search for lower electronic states, in the DFT code (7 atoms): 54 s on 16 vCPUs (AMD EPYC).", "PBEsol relaxation of the crystal, with a search for lower electronic states, in the DFT code (7 atoms): 61 s on 32 vCPUs (AMD EPYC).", "RPBE relaxation of the crystal, with a search for lower electronic states, in the DFT code (7 atoms): 38 s on 32 vCPUs (AMD EPYC).", "r²SCAN phonons and phonon-limited resistivity, in the DFT code (7 atoms): 491 s on 32 vCPUs (AMD EPYC).", "PBEsol phonons and phonon-limited resistivity, in the DFT code (7 atoms): 374 s on 32 vCPUs (AMD EPYC).", "RPBE phonons and phonon-limited resistivity, in the DFT code (7 atoms): 409 s on 32 vCPUs (AMD EPYC).", "r²SCAN with spin–orbit coupling phonons and phonon-limited resistivity, in the DFT code (7 atoms): 2,324 s on 32 vCPUs (AMD EPYC)."]}